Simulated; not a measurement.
{"formula": "Ni7Sn", "space_group": "P-6m2", "property": "magnetic ground state among collinear orders", "method": {"name": "r²SCAN", "program": "dft", "known_error": "On metals of V to Ni other than oxides and halides in our tests, it told rightly whether a magnet has a net moment or is an antiferromagnet in 82 of 96, made strong magnets' net moments 14% too large on average, and gave moments to 13 of 22 that have no magnetic order. Its competing phases and elements may have used any of our builds. Put on one zero, their energies agreed within 0.13 meV per atom in nine of ten, but about one magnetic run in fifty ended in another state."}, "notes": ["The moments are spins alone, and a site's is that within a sphere whose radius is about 0.4 of its atom's shortest bond.", "A label such as Ni1 counts that element's sites, in the structure's order.", "The values with spin–orbit coupling rest on a further run, with no atom moved and the spins started along c. All the others leave it out.", "Moments that are too large can reverse the polarisation's sign, as they do in iron.", "In our tests r²SCAN made most magnetic metals' net moments too large, a few by over half. A weak moment can be several times too large, and even a large one may not be real."], "caution": "Some of these results are doubtful; see the notes after them.", "values": {"magnetic_order": "ferromagnetic", "kind_of_order_is_decided_in_this_method": true, "net_moment_μB_per_formula_unit": 3.7, "magnetisation_T": 0.46, "site_moments_μB": {"Ni1": 0.84, "Ni2": 0.57, "Ni3": 0.51}, "spin_polarisation_at_fermi_level_percent": -70, "with_spin_orbit": {"sizes_of_spin_moments_μB": {"Ni": {"from": 0.52, "to": 0.84}}, "net_spin_moment_μB_per_formula_unit": 3.76}, "without_it_on_the_same_k_points": {"sizes_of_spin_moments_μB": {"Ni": {"from": 0.53, "to": 0.85}}, "net_spin_moment_μB_per_formula_unit": 3.81}, "list_of_orders": [{"order": "parallel spins", "energy_meV_per_magnetic_atom": 0}, {"order": "spins opposed in half of the Ni2–Ni3 pairs at 2.52 Å, none of the Ni3–Ni3 pairs at 2.53 Å and none of the Ni1–Ni2 pairs at 2.55 Å (0.2 to 0.8 μB on Ni)", "energy_meV_per_magnetic_atom": 15.0}, {"order": "spins opposed in none of the Ni2–Ni3 pairs at 2.52 Å, 2/3 of the Ni3–Ni3 pairs at 2.53 Å and 2/3 of the Ni1–Ni2 pairs at 2.55 Å (0.3 to 0.7 μB on Ni)", "energy_meV_per_magnetic_atom": 25}]}, "structure": {"cell": {"a": 5.091, "c": 4.145}, "sites": [["Ni", "1a", 0, 0, 0], ["Ni", "3j", 0.5089, 0.4911, 0], ["Ni", "3k", 0.8346, 0.1654, 0.5], ["Sn", "1d", "1/3", "2/3", 0.5]], "relaxed_in": "r²SCAN", "starting_structure": "a calculated one from the Alexandria database"}, "ground_state": {"method": "r²SCAN", "program": "dft", "energy_above_hull_meV_per_atom": 85}, "notes_on_the_results": {"notes": ["By their coarse meshes of k-points, the list's energies can be several meV off.", "The polarisation is averaged over about 0.1 eV, and is negative since it favours the minority spin.", "This is the lowest state found from 12 collinear starts. The list's distances and energies, per Ni, are from rougher runs with fewer k-points, on the structure relaxed from parallel spins. With the two compared states relaxed and with the full k-points, the best other state lies 14.7 meV per Ni higher. The list leaves out further states, from +31 up."]}}